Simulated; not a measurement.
{"formula": "TaNi3Pd2", "space_group": "Cmmm", "property": "electric field gradients and quadrupole couplings", "method": {"name": "r²SCAN", "program": "our DFT code", "known_error": "In our tests on 74 crystals, 83 quadrupole couplings of various elements lay typically 10% from the measured ones, and within 25% four times in five, though small ones can be far off."}, "notes": ["The gradients are for atoms at rest. Vzz is the tensor's principal value of largest size. A coupling is the size of eQVzz/h, for the isotope's tabulated quadrupole moment Q (Stone, IAEA, INDC(NDS)-0833, 2021). A site's number counts its element's sites in the structure's order.", "Spin–orbit coupling is left out, which can move the gradients at and beside Ta. In our tests it moved some heavy elements' by next to nothing, and Bi's in Bi₂Se₃ by over half.", "The gradient at Pd is what is left of large parts that cancel. In our repeats of gradients over 0.3 × 10²¹ V/m² that passed our other checks, our DFT code's and VASP's sizes differed by over a quarter at 3 of 36 sites of Pd and 12 of 55 of Pt."], "caution": "Some of these results are doubtful; see the notes after them.", "structure": {"cell": {"a": 3.798, "b": 11.266, "c": 3.652}, "sites": [["Ta", "2a", 0, 0, 0], ["Ni", "2c", 0.5, 0, 0.5], ["Ni", "4j", 0, 0.1631, 0.5], ["Pd", "4i", 0, 0.3369, 0]], "relaxed_in": "r²SCAN", "starting_structure": "a calculated one from the Alexandria database"}, "values": {"sites": {"Ta": {"Vzz_1e21_V_per_m2": -3.1, "asymmetry": 0.09, "isotope": "181Ta", "quadrupole_coupling_size_MHz": 237, "highest_NQR_line_MHz": 50.8}, "Ni1": {"Vzz_1e21_V_per_m2": -5.02, "asymmetry": 0.28, "Vzz_axis": "along b", "isotope": "61Ni", "quadrupole_coupling_size_MHz": 19.7, "highest_NQR_line_MHz": 9.97}, "Ni2": {"Vzz_1e21_V_per_m2": 2.54, "asymmetry": 0.91, "Vzz_axis": "along b", "isotope": "61Ni", "quadrupole_coupling_size_MHz": 9.93, "highest_NQR_line_MHz": 5.61}, "Pd": {"Vzz_1e21_V_per_m2": -5.07, "asymmetry": 0.06, "isotope": "105Pd", "quadrupole_coupling_size_MHz": 80.9, "highest_NQR_line_MHz": 24.2}}}, "ground_state": {"method": "r²SCAN", "program": "our DFT code", "energy_above_hull_meV_per_atom": 95, "magnetic_order": "none"}, "notes_on_the_results": {"notes": ["By Löwdin's projections, Ni1's d orbitals hold 8.85 electrons, and dxy + dx²−y² − (dxz + dyz)/2 − dz² is −0.09, with z along the axis of Vzz; Ni2's d orbitals hold 8.86 electrons, and dxy + dx²−y² − (dxz + dyz)/2 − dz² is +0.06, with z along the axis of Vzz. These counts move charge from anions to cations, so they compare only between sites with like neighbours, and to about 0.03 electron. A positive imbalance makes Vzz more positive, but uneven p orbitals, which aren't counted, often outweigh it.", "The gradient at Ni1 and Ni2 is less sure than the known error says. In our repeats of gradients over 0.3 × 10²¹ V/m² that passed our other checks, our DFT code's and VASP's sizes differed by over a quarter at 17 of 48 sites of Ni and 12 of 44 of Ir, against 4% of all others.", "At Ta and Pd, a coarser mesh of k-points may change the gradient by up to a quarter, or by 0.04 × 10²¹ V/m² where it is small.", "Where the asymmetry is near 1, Vzz's sign and axis say little."]}, "run_times": {"this_property": ["Our DFT code, r²SCAN single point with electric field gradients (6 atoms, 4,800 k-points): 16 s on 16 vCPUs (AMD EPYC).", "Our DFT code, r²SCAN single point with electric field gradients (6 atoms, 2,304 k-points): 71 s on 4 vCPUs (Intel Xeon).", "Our DFT code, r²SCAN single point (6 atoms, 1,080 k-points): 50 s on 4 vCPUs (Intel Xeon).", "Together these used 12 vCPU-minutes."]}}